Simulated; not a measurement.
{"series": "A molecule breaks one of a surface atom's bonds (the proton's relay: NH₃; the surface: Ge(111), with one H on each top Ge atom; the site: 1; the bond: to H; the atom's end groups: H; the atom's bonds to the solid: 3)", "what_changes": "the etchant", "about": "These values are gathered from the members' own records, and the series may have further members that aren't given here. A pair of members is compared in the methods that have both. The methods disagree on it if two put it in opposite orders, each by more than any stated margin, and it's otherwise too close to tell if one is within that margin. Signs are counted likewise. A percentage is null where the mean size is within the margin. Agreement between methods doesn't show that they're right.", "quantities": [{"quantity": "the barrier from the lowest earlier minimum on the surface to the saddle, in eV", "methods_and_checks": ["Plane-wave PAW DFT on slabs in VASP 6.6.1, with no zero-point terms. A learned potential proposed the structures, r²SCAN+rVV10 converged them, and any other method is a single point on those. Where 17 saddles from the same search were set against experiments, mostly for small molecules on silicon and metals, r²SCAN+rVV10's energy from the gas was off by 0.38 eV on average (70% of their mean size), and too low in 16. Against seven measured activation energies of eliminations from silanes, halodisilanes and germanes in the gas, r²SCAN+rVV10 with zero-point terms was off by 0.18 eV on average (8%), and missed our mark on the changes between like reactions (0.28 eV off, or about 100% of their mean size). On those molecules ωB97M-V (7%) and CCSD(T) (5%) met our marks. The highest step of one atom's removal didn't predict the measured activation energies of eight whole etches of Si and SiO₂, and missed our mark. Three of those, all by halogens or their atoms, had a stage for which no path to a stable product was found, and the other five were off by 0.8 eV on average (about 80%). These checks, and any counts of repeated searches, are from calculations in our DFT code, another code. The quickest 26 of 28 steps that were searched afresh in both codes had the same sort of outcome, though in one a search found only a part of the path. Their r²SCAN+rVV10 barriers and other energies differed by a mean 0.018 eV (under 2%), and by at most 0.05 eV but for two reaction energies (0.13 and 0.28 eV), whose searches probably found different products. The other 2 weren't compared. RPBE has no dispersion term, so can put a state that dispersion binds, as it does a large adsorbed molecule, far too high. The methods' agreement is therefore also counted without it. A value “on a cluster” is a hybrid's on the slab, corrected to the named method on a cluster that is cut from it, and so isn't independent of that hybrid's."], "members": [{"member": "HF", "r²SCAN+rVV10": 1.22, "CCSD(T) on a cluster": 1.64, "HSE06-D3(BJ)": 1.38, "rev-vdW-DF2": 1.14, "RPBE": 1.32, "ωB97M-V on a cluster": 1.51}, {"member": "H₂O", "r²SCAN+rVV10": 1.31, "CCSD(T) on a cluster": 1.74, "HSE06-D3(BJ)": 1.45, "rev-vdW-DF2": 1.22, "RPBE": 1.48, "ωB97M-V on a cluster": 1.66}], "agreement": {"margin": 0.03, "all methods but CCSD(T) on a cluster and RPBE and ωB97M-V on a cluster": {"on_each_member's_sign": {"agree": 2, "disagree": 0}, "on_each_pair's_order": {"agree": 1, "disagree": 0}}, "all methods": {"on_each_member's_sign": {"agree": 2, "disagree": 0}, "on_each_pair's_order": {"agree": 1, "disagree": 0}}, "HSE06-D3(BJ) against r²SCAN+rVV10": {"on_each_member's_sign": {"agree": 2, "disagree": 0}, "on_each_pair's_order": {"agree": 1, "disagree": 0}, "mean_difference": 0.15, "mean_absolute_difference_as_percent_of_the_mean_size": 11.9, "mean_absolute_difference_in_changes_between_members_as_percent_of_their_mean_size": 22.2}, "rev-vdW-DF2 against r²SCAN+rVV10": {"on_each_member's_sign": {"agree": 2, "disagree": 0}, "on_each_pair's_order": {"agree": 1, "disagree": 0}, "mean_difference": -0.085, "mean_absolute_difference_as_percent_of_the_mean_size": 6.7, "mean_absolute_difference_in_changes_between_members_as_percent_of_their_mean_size": 11.1}, "CCSD(T) on a cluster against r²SCAN+rVV10": {"on_each_member's_sign": {"agree": 2, "disagree": 0}, "on_each_pair's_order": {"agree": 1, "disagree": 0}, "mean_difference": 0.425, "mean_absolute_difference_as_percent_of_the_mean_size": 33.6, "mean_absolute_difference_in_changes_between_members_as_percent_of_their_mean_size": 11.1}, "RPBE against r²SCAN+rVV10": {"on_each_member's_sign": {"agree": 2, "disagree": 0}, "on_each_pair's_order": {"agree": 1, "disagree": 0}, "mean_difference": 0.135, "mean_absolute_difference_as_percent_of_the_mean_size": 10.7, "mean_absolute_difference_in_changes_between_members_as_percent_of_their_mean_size": 77.8}, "ωB97M-V on a cluster against r²SCAN+rVV10": {"on_each_member's_sign": {"agree": 2, "disagree": 0}, "on_each_pair's_order": {"agree": 1, "disagree": 0}, "mean_difference": 0.32, "mean_absolute_difference_as_percent_of_the_mean_size": 25.3, "mean_absolute_difference_in_changes_between_members_as_percent_of_their_mean_size": 66.7}}}, {"quantity": "the largest rise on the whole way from the reactants to the products, any desorption included, in eV", "methods_and_checks": ["Plane-wave PAW DFT on slabs in VASP 6.6.1, with no zero-point terms. A learned potential proposed the structures, r²SCAN+rVV10 converged them, and any other method is a single point on those. Where 17 saddles from the same search were set against experiments, mostly for small molecules on silicon and metals, r²SCAN+rVV10's energy from the gas was off by 0.38 eV on average (70% of their mean size), and too low in 16. Against seven measured activation energies of eliminations from silanes, halodisilanes and germanes in the gas, r²SCAN+rVV10 with zero-point terms was off by 0.18 eV on average (8%), and missed our mark on the changes between like reactions (0.28 eV off, or about 100% of their mean size). On those molecules ωB97M-V (7%) and CCSD(T) (5%) met our marks. The highest step of one atom's removal didn't predict the measured activation energies of eight whole etches of Si and SiO₂, and missed our mark. Three of those, all by halogens or their atoms, had a stage for which no path to a stable product was found, and the other five were off by 0.8 eV on average (about 80%). These checks, and any counts of repeated searches, are from calculations in our DFT code, another code. The quickest 26 of 28 steps that were searched afresh in both codes had the same sort of outcome, though in one a search found only a part of the path. Their r²SCAN+rVV10 barriers and other energies differed by a mean 0.018 eV (under 2%), and by at most 0.05 eV but for two reaction energies (0.13 and 0.28 eV), whose searches probably found different products. The other 2 weren't compared. RPBE has no dispersion term, so can put a state that dispersion binds, as it does a large adsorbed molecule, far too high. The methods' agreement is therefore also counted without it. A value “on a cluster” is a hybrid's on the slab, corrected to the named method on a cluster that is cut from it, and so isn't independent of that hybrid's."], "members": [{"member": "HF", "r²SCAN+rVV10": 1.22, "CCSD(T) on a cluster": 1.64, "HSE06-D3(BJ)": 1.38, "rev-vdW-DF2": 1.14, "RPBE": 1.32, "ωB97M-V on a cluster": 1.51}, {"member": "H₂O", "r²SCAN+rVV10": 1.31, "CCSD(T) on a cluster": 1.74, "HSE06-D3(BJ)": 1.45, "rev-vdW-DF2": 1.22, "RPBE": 1.48, "ωB97M-V on a cluster": 1.66}], "agreement": {"margin": 0.03, "all methods but CCSD(T) on a cluster and RPBE and ωB97M-V on a cluster": {"on_each_member's_sign": {"agree": 2, "disagree": 0}, "on_each_pair's_order": {"agree": 1, "disagree": 0}}, "all methods": {"on_each_member's_sign": {"agree": 2, "disagree": 0}, "on_each_pair's_order": {"agree": 1, "disagree": 0}}, "HSE06-D3(BJ) against r²SCAN+rVV10": {"on_each_member's_sign": {"agree": 2, "disagree": 0}, "on_each_pair's_order": {"agree": 1, "disagree": 0}, "mean_difference": 0.15, "mean_absolute_difference_as_percent_of_the_mean_size": 11.9, "mean_absolute_difference_in_changes_between_members_as_percent_of_their_mean_size": 22.2}, "rev-vdW-DF2 against r²SCAN+rVV10": {"on_each_member's_sign": {"agree": 2, "disagree": 0}, "on_each_pair's_order": {"agree": 1, "disagree": 0}, "mean_difference": -0.085, "mean_absolute_difference_as_percent_of_the_mean_size": 6.7, "mean_absolute_difference_in_changes_between_members_as_percent_of_their_mean_size": 11.1}, "CCSD(T) on a cluster against r²SCAN+rVV10": {"on_each_member's_sign": {"agree": 2, "disagree": 0}, "on_each_pair's_order": {"agree": 1, "disagree": 0}, "mean_difference": 0.425, "mean_absolute_difference_as_percent_of_the_mean_size": 33.6, "mean_absolute_difference_in_changes_between_members_as_percent_of_their_mean_size": 11.1}, "RPBE against r²SCAN+rVV10": {"on_each_member's_sign": {"agree": 2, "disagree": 0}, "on_each_pair's_order": {"agree": 1, "disagree": 0}, "mean_difference": 0.135, "mean_absolute_difference_as_percent_of_the_mean_size": 10.7, "mean_absolute_difference_in_changes_between_members_as_percent_of_their_mean_size": 77.8}, "ωB97M-V on a cluster against r²SCAN+rVV10": {"on_each_member's_sign": {"agree": 2, "disagree": 0}, "on_each_pair's_order": {"agree": 1, "disagree": 0}, "mean_difference": 0.32, "mean_absolute_difference_as_percent_of_the_mean_size": 25.3, "mean_absolute_difference_in_changes_between_members_as_percent_of_their_mean_size": 66.7}}}, {"quantity": "the saddle's energy from the gas, in eV", "methods_and_checks": ["Plane-wave PAW DFT on slabs in VASP 6.6.1, with no zero-point terms. A learned potential proposed the structures, r²SCAN+rVV10 converged them, and any other method is a single point on those. Where 17 saddles from the same search were set against experiments, mostly for small molecules on silicon and metals, r²SCAN+rVV10's energy from the gas was off by 0.38 eV on average (70% of their mean size), and too low in 16. Against seven measured activation energies of eliminations from silanes, halodisilanes and germanes in the gas, r²SCAN+rVV10 with zero-point terms was off by 0.18 eV on average (8%), and missed our mark on the changes between like reactions (0.28 eV off, or about 100% of their mean size). On those molecules ωB97M-V (7%) and CCSD(T) (5%) met our marks. The highest step of one atom's removal didn't predict the measured activation energies of eight whole etches of Si and SiO₂, and missed our mark. Three of those, all by halogens or their atoms, had a stage for which no path to a stable product was found, and the other five were off by 0.8 eV on average (about 80%). These checks, and any counts of repeated searches, are from calculations in our DFT code, another code. The quickest 26 of 28 steps that were searched afresh in both codes had the same sort of outcome, though in one a search found only a part of the path. Their r²SCAN+rVV10 barriers and other energies differed by a mean 0.018 eV (under 2%), and by at most 0.05 eV but for two reaction energies (0.13 and 0.28 eV), whose searches probably found different products. The other 2 weren't compared. RPBE has no dispersion term, so can put a state that dispersion binds, as it does a large adsorbed molecule, far too high. The methods' agreement is therefore also counted without it. A value “on a cluster” is a hybrid's on the slab, corrected to the named method on a cluster that is cut from it, and so isn't independent of that hybrid's."], "members": [{"member": "HF", "r²SCAN+rVV10": 0.32, "CCSD(T) on a cluster": 0.93, "HSE06-D3(BJ)": 0.56, "rev-vdW-DF2": 0.3, "RPBE": 1.0, "ωB97M-V on a cluster": 0.74}, {"member": "H₂O", "r²SCAN+rVV10": 0.73, "CCSD(T) on a cluster": 1.25, "HSE06-D3(BJ)": 0.9, "rev-vdW-DF2": 0.68, "RPBE": 1.47, "ωB97M-V on a cluster": 1.14}], "agreement": {"margin": 0.03, "all methods but CCSD(T) on a cluster and RPBE and ωB97M-V on a cluster": {"on_each_member's_sign": {"agree": 2, "disagree": 0}, "on_each_pair's_order": {"agree": 1, "disagree": 0}}, "all methods": {"on_each_member's_sign": {"agree": 2, "disagree": 0}, "on_each_pair's_order": {"agree": 1, "disagree": 0}}, "HSE06-D3(BJ) against r²SCAN+rVV10": {"on_each_member's_sign": {"agree": 2, "disagree": 0}, "on_each_pair's_order": {"agree": 1, "disagree": 0}, "mean_difference": 0.205, "mean_absolute_difference_as_percent_of_the_mean_size": 39.0, "mean_absolute_difference_in_changes_between_members_as_percent_of_their_mean_size": 17.1}, "rev-vdW-DF2 against r²SCAN+rVV10": {"on_each_member's_sign": {"agree": 2, "disagree": 0}, "on_each_pair's_order": {"agree": 1, "disagree": 0}, "mean_difference": -0.035, "mean_absolute_difference_as_percent_of_the_mean_size": 6.7, "mean_absolute_difference_in_changes_between_members_as_percent_of_their_mean_size": 7.3}, "CCSD(T) on a cluster against r²SCAN+rVV10": {"on_each_member's_sign": {"agree": 2, "disagree": 0}, "on_each_pair's_order": {"agree": 1, "disagree": 0}, "mean_difference": 0.565, "mean_absolute_difference_as_percent_of_the_mean_size": 107.6, "mean_absolute_difference_in_changes_between_members_as_percent_of_their_mean_size": 22.0}, "RPBE against r²SCAN+rVV10": {"on_each_member's_sign": {"agree": 2, "disagree": 0}, "on_each_pair's_order": {"agree": 1, "disagree": 0}, "mean_difference": 0.71, "mean_absolute_difference_as_percent_of_the_mean_size": 135.2, "mean_absolute_difference_in_changes_between_members_as_percent_of_their_mean_size": 14.6}, "ωB97M-V on a cluster against r²SCAN+rVV10": {"on_each_member's_sign": {"agree": 2, "disagree": 0}, "on_each_pair's_order": {"agree": 1, "disagree": 0}, "mean_difference": 0.415, "mean_absolute_difference_as_percent_of_the_mean_size": 79.0, "mean_absolute_difference_in_changes_between_members_as_percent_of_their_mean_size": 2.4}}}, {"quantity": "the adsorption energy, in eV", "methods_and_checks": ["Plane-wave PAW DFT on slabs in VASP 6.6.1, with no zero-point terms. A learned potential proposed the structures, r²SCAN+rVV10 converged them, and any other method is a single point on those. Where 17 saddles from the same search were set against experiments, mostly for small molecules on silicon and metals, r²SCAN+rVV10's energy from the gas was off by 0.38 eV on average (70% of their mean size), and too low in 16. Against seven measured activation energies of eliminations from silanes, halodisilanes and germanes in the gas, r²SCAN+rVV10 with zero-point terms was off by 0.18 eV on average (8%), and missed our mark on the changes between like reactions (0.28 eV off, or about 100% of their mean size). On those molecules ωB97M-V (7%) and CCSD(T) (5%) met our marks. The highest step of one atom's removal didn't predict the measured activation energies of eight whole etches of Si and SiO₂, and missed our mark. Three of those, all by halogens or their atoms, had a stage for which no path to a stable product was found, and the other five were off by 0.8 eV on average (about 80%). These checks, and any counts of repeated searches, are from calculations in our DFT code, another code. The quickest 26 of 28 steps that were searched afresh in both codes had the same sort of outcome, though in one a search found only a part of the path. Their r²SCAN+rVV10 barriers and other energies differed by a mean 0.018 eV (under 2%), and by at most 0.05 eV but for two reaction energies (0.13 and 0.28 eV), whose searches probably found different products. The other 2 weren't compared. RPBE has no dispersion term, so can put a state that dispersion binds, as it does a large adsorbed molecule, far too high. The methods' agreement is therefore also counted without it. A value “on a cluster” is a hybrid's on the slab, corrected to the named method on a cluster that is cut from it, and so isn't independent of that hybrid's."], "members": [{"member": "HF", "r²SCAN+rVV10": -0.9, "CCSD(T) on a cluster": -0.71, "HSE06-D3(BJ)": -0.83, "rev-vdW-DF2": -0.85, "RPBE": -0.32, "ωB97M-V on a cluster": -0.77}, {"member": "H₂O", "r²SCAN+rVV10": -0.59, "CCSD(T) on a cluster": -0.49, "HSE06-D3(BJ)": -0.55, "rev-vdW-DF2": -0.54, "RPBE": 0.0, "ωB97M-V on a cluster": -0.53}], "agreement": {"margin": 0.03, "all methods but CCSD(T) on a cluster and RPBE and ωB97M-V on a cluster": {"on_each_member's_sign": {"agree": 2, "disagree": 0}, "on_each_pair's_order": {"agree": 1, "disagree": 0}}, "all methods": {"on_each_member's_sign": {"agree": 1, "disagree": 0, "too_close_to_tell": 1}, "on_each_pair's_order": {"agree": 1, "disagree": 0}}, "HSE06-D3(BJ) against r²SCAN+rVV10": {"on_each_member's_sign": {"agree": 2, "disagree": 0}, "on_each_pair's_order": {"agree": 1, "disagree": 0}, "mean_difference": 0.055, "mean_absolute_difference_as_percent_of_the_mean_size": 7.4, "mean_absolute_difference_in_changes_between_members_as_percent_of_their_mean_size": 9.7}, "rev-vdW-DF2 against r²SCAN+rVV10": {"on_each_member's_sign": {"agree": 2, "disagree": 0}, "on_each_pair's_order": {"agree": 1, "disagree": 0}, "mean_difference": 0.05, "mean_absolute_difference_as_percent_of_the_mean_size": 6.7, "mean_absolute_difference_in_changes_between_members_as_percent_of_their_mean_size": 0.0}, "CCSD(T) on a cluster against r²SCAN+rVV10": {"on_each_member's_sign": {"agree": 2, "disagree": 0}, "on_each_pair's_order": {"agree": 1, "disagree": 0}, "mean_difference": 0.145, "mean_absolute_difference_as_percent_of_the_mean_size": 19.5, "mean_absolute_difference_in_changes_between_members_as_percent_of_their_mean_size": 29.0}, "RPBE against r²SCAN+rVV10": {"on_each_member's_sign": {"agree": 1, "disagree": 0, "too_close_to_tell": 1}, "on_each_pair's_order": {"agree": 1, "disagree": 0}, "mean_difference": 0.585, "mean_absolute_difference_as_percent_of_the_mean_size": 78.5, "mean_absolute_difference_in_changes_between_members_as_percent_of_their_mean_size": 3.2}, "ωB97M-V on a cluster against r²SCAN+rVV10": {"on_each_member's_sign": {"agree": 2, "disagree": 0}, "on_each_pair's_order": {"agree": 1, "disagree": 0}, "mean_difference": 0.095, "mean_absolute_difference_as_percent_of_the_mean_size": 12.8, "mean_absolute_difference_in_changes_between_members_as_percent_of_their_mean_size": 22.6}}}, {"quantity": "the reaction energy, in eV", "methods_and_checks": ["Plane-wave PAW DFT on slabs in VASP 6.6.1, with no zero-point terms. A learned potential proposed the structures, r²SCAN+rVV10 converged them, and any other method is a single point on those. Where 17 saddles from the same search were set against experiments, mostly for small molecules on silicon and metals, r²SCAN+rVV10's energy from the gas was off by 0.38 eV on average (70% of their mean size), and too low in 16. Against seven measured activation energies of eliminations from silanes, halodisilanes and germanes in the gas, r²SCAN+rVV10 with zero-point terms was off by 0.18 eV on average (8%), and missed our mark on the changes between like reactions (0.28 eV off, or about 100% of their mean size). On those molecules ωB97M-V (7%) and CCSD(T) (5%) met our marks. The highest step of one atom's removal didn't predict the measured activation energies of eight whole etches of Si and SiO₂, and missed our mark. Three of those, all by halogens or their atoms, had a stage for which no path to a stable product was found, and the other five were off by 0.8 eV on average (about 80%). These checks, and any counts of repeated searches, are from calculations in our DFT code, another code. The quickest 26 of 28 steps that were searched afresh in both codes had the same sort of outcome, though in one a search found only a part of the path. Their r²SCAN+rVV10 barriers and other energies differed by a mean 0.018 eV (under 2%), and by at most 0.05 eV but for two reaction energies (0.13 and 0.28 eV), whose searches probably found different products. The other 2 weren't compared. RPBE has no dispersion term, so can put a state that dispersion binds, as it does a large adsorbed molecule, far too high. The methods' agreement is therefore also counted without it. A value “on a cluster” is a hybrid's on the slab, corrected to the named method on a cluster that is cut from it, and so isn't independent of that hybrid's."], "members": [{"member": "HF", "r²SCAN+rVV10": -0.4, "CCSD(T) on a cluster": -0.24, "HSE06-D3(BJ)": -0.23, "rev-vdW-DF2": -0.41, "RPBE": -0.32, "ωB97M-V on a cluster": -0.31}, {"member": "H₂O", "r²SCAN+rVV10": -0.03, "CCSD(T) on a cluster": 0.06, "HSE06-D3(BJ)": 0.11, "rev-vdW-DF2": -0.05, "RPBE": 0.12, "ωB97M-V on a cluster": 0.06}], "agreement": {"margin": 0.03, "all methods but CCSD(T) on a cluster and RPBE and ωB97M-V on a cluster": {"on_each_member's_sign": {"agree": 1, "disagree": 1}, "on_each_pair's_order": {"agree": 1, "disagree": 0}}, "all methods": {"on_each_member's_sign": {"agree": 1, "disagree": 1}, "on_each_pair's_order": {"agree": 1, "disagree": 0}}, "HSE06-D3(BJ) against r²SCAN+rVV10": {"on_each_member's_sign": {"agree": 1, "disagree": 0, "too_close_to_tell": 1}, "on_each_pair's_order": {"agree": 1, "disagree": 0}, "mean_difference": 0.155, "mean_absolute_difference_as_percent_of_the_mean_size": 72.1, "mean_absolute_difference_in_changes_between_members_as_percent_of_their_mean_size": 8.1}, "rev-vdW-DF2 against r²SCAN+rVV10": {"on_each_member's_sign": {"agree": 1, "disagree": 0, "too_close_to_tell": 1}, "on_each_pair's_order": {"agree": 1, "disagree": 0}, "mean_difference": -0.015, "mean_absolute_difference_as_percent_of_the_mean_size": 7.0, "mean_absolute_difference_in_changes_between_members_as_percent_of_their_mean_size": 2.7}, "CCSD(T) on a cluster against r²SCAN+rVV10": {"on_each_member's_sign": {"agree": 1, "disagree": 0, "too_close_to_tell": 1}, "on_each_pair's_order": {"agree": 1, "disagree": 0}, "mean_difference": 0.125, "mean_absolute_difference_as_percent_of_the_mean_size": 58.1, "mean_absolute_difference_in_changes_between_members_as_percent_of_their_mean_size": 18.9}, "RPBE against r²SCAN+rVV10": {"on_each_member's_sign": {"agree": 1, "disagree": 0, "too_close_to_tell": 1}, "on_each_pair's_order": {"agree": 1, "disagree": 0}, "mean_difference": 0.115, "mean_absolute_difference_as_percent_of_the_mean_size": 53.5, "mean_absolute_difference_in_changes_between_members_as_percent_of_their_mean_size": 18.9}, "ωB97M-V on a cluster against r²SCAN+rVV10": {"on_each_member's_sign": {"agree": 1, "disagree": 0, "too_close_to_tell": 1}, "on_each_pair's_order": {"agree": 1, "disagree": 0}, "mean_difference": 0.09, "mean_absolute_difference_as_percent_of_the_mean_size": 41.9, "mean_absolute_difference_in_changes_between_members_as_percent_of_their_mean_size": 0.0}}}]}